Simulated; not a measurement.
{"title": "First ligand exchange, on β-Si₃N₄(0001) with 6.0 NH₂ and 6.0 NH per nm²: Sn(NMe₂)₄ binds at N–H and loses NMe₂ as HNMe₂", "sort": "first ligand exchange", "process": "Steps of this sort occur in a precursor's half-cycle of atomic layer deposition. These molecules and this surface are one of many combinations that were calculated for comparison, and need not be a working process.", "equation": "N–H* + Sn(NMe₂)₄ → N–Sn(NMe₂)₃* + HNMe₂", "notation": "A star marks what is bound to the surface. NMe₂ is dimethylamido.", "surface": "β-Si₃N₄(0001) with 6.0 NH₂ and 6.0 NH per nm²", "molecules": ["Sn(NMe₂)₄, tetrakis(dimethylamido)tin (TDMASn)", "HNMe₂, dimethylamine"], "series": [{"series": "on several surfaces: Sn(NMe₂)₄ binds at X–H and loses NMe₂ as HNMe₂", "what_changes": "the surface", "here": "β-Si₃N₄(0001) with 6.0 NH₂ and 6.0 NH per nm²"}, {"series": "on β-Si₃N₄(0001) with 6.0 NH₂ and 6.0 NH per nm²: M(NMe₂)₄ binds at N–H and loses NMe₂ as HNMe₂", "what_changes": "the central atom M", "here": "Sn"}, {"series": "on β-Si₃N₄(0001) with 6.0 NH₂ and 6.0 NH per nm²: SnL₄ binds at N–H and loses L as HL", "what_changes": "the ligand L", "here": "NMe₂"}, {"series": "on β-Si₃N₄(0001) with 6.0 NH₂ and 6.0 NH per nm²: a precursor of Sn binds at N–H and loses NMe₂ as HNMe₂", "what_changes": "the rest of the precursor", "here": "Sn(NMe₂)₄"}, {"series": "on β-Si₃N₄(0001) with 6.0 NH₂ and 6.0 NH per nm²: Sn(NMe₂)₄ loses one NMe₂ after another, the first as it arrives from the gas", "what_changes": "the number of ligands already lost", "here": 0}], "method": {"slab": "The slab was cut from the bulk crystal, with five atomic planes. Its lowest layers are held at the bulk's places, and their cut bonds are capped with H. Its top was annealed with the learned potential PET-MAD-S 1.6, and r²SCAN+rVV10 then chose among several forms. The cell has r²SCAN+rVV10's own lattice constants. The crystal's own narrow channels run straight through the slab, to its held back. For this record DFT relaxed all but the 60 held atoms of the slab's 159 (Si₄₅N₆₉H₄₅), in a periodic cell of 13.16 by 13.16 Å at 120° (1.50 nm²) that is 30 Å high.", "dft": "Plane-wave PAW DFT in our DFT code, with a cutoff of 510 eV (around which the plane waves fade out), the Γ point alone, Gaussian smearing of 0.01 eV and a dipole correction. Each gas is one molecule in a box, at the same cutoff. Structures were converged on r²SCAN+rVV10's own forces, to 0.03 eV/Å unless a doubt says otherwise, by our optimiser, in which a learned potential only chooses the next point. Each energy is then a single point with a search for lower electronic states, magnetic ones included. The values in HSE06-D3(BJ), rev-vdW-DF2, RPBE and ωB97M-V are such single points on r²SCAN+rVV10's structures, and not those methods' own minima or saddles. RPBE has no dispersion term, so can put a state that dispersion binds, as it does a large adsorbed molecule, far too high.", "search": "Paths were searched with the potential PET-MAD (PET-MAD-S 1.6, learned from r²SCAN without spin), with D3(BJ) added. From 18 choices of reacting atoms it relaxed 224 poses with the bonds half made, tried to climb from 32 of them to saddles, and drove the bonds from 20 other starts, and found 43 paths, repeats included. The choices were of these sorts: at an NH₂ bonded to one Si, with that group's own hydrogen; at an NH bonded to two Si, with that group's own hydrogen; at an NH₂ bonded to one Si, with the proton of a neighbour, an NH bonded to two Si; at an NH bonded to two Si, with the proton of a neighbour, an NH₂ bonded to one Si; at an NH bonded to two Si, with that group's own hydrogen, from a start that also touches an NH₂ bonded to one Si; at an NH₂ bonded to one Si, with that group's own hydrogen, from a start that also touches an NH bonded to two Si; at an NH₂ bonded to one Si, with that group's own hydrogen, from a start that also touches an NH₂ bonded to one Si. A second learned potential made 192 further searches for saddles and relaxed 200 poses of the adsorbed gas. The path that is given began as the second potential's proposal. 7 of the lowest paths were then tried in DFT. The record gives one that runs downhill from the gas if there is one, and otherwise the lowest, preferring those without side reactions. Each saddle has a negative curvature in DFT, and was followed down on both sides. A lower path, or another reaction altogether, may exist. Any barrier between the gas and the path's start wasn't searched for in DFT.", "zero_point_terms": "They are harmonic, from the vibrations of 15 atoms at and around the reacting bonds, with all the others held. Each is for r²SCAN+rVV10's own states, and needn't suit a method whose value is between others. None is given for a value whose free molecule isn't wholly among those atoms.", "warnings": "The optimiser's points go through the program's interface for dynamics, which can warn of a trajectory's energy whenever the search jumps to an unrelated structure. A real change of electronic state at a given structure shows against its single point, and is then listed as a doubt."}, "known_errors": ["This sort of step missed our check against measurements. Against 4 measured apparent activation energies, of silanes with silica's OH and of water with Al–CH₃, with zero-point terms added, r²SCAN+rVV10 was off by 0.27 eV on average (31% of their mean size), and too low in 2. On the same structures the error was 0.26 eV (30%) in HSE06-D3(BJ), 0.28 eV (33%) in rev-vdW-DF2, 0.48 eV (56%) in RPBE. Of 5 differences over 0.3 eV between those cases, r²SCAN+rVV10 had the right sign in 3, and was off by 0.45 eV (55%) on average. One reference was measured in supercritical CO₂, and one is our slope through two measured rates. No barrier of a metal precursor, or on a nitride, was checked. As a rough test of energies, one molecule's ligand exchanges in r²SCAN+rVV10 released this share of a whole cycle's measured heat, which includes the film's condensation: 72% for Al₂O₃.", "In 97 random steps of this kind, searched with one potential, a second search with twice the tries found a path more than 0.1 eV lower, or one with no barrier, in 16, where barriers averaged 0.9 eV. Three slower ones hadn't ended, and neither search can find a mechanism that wasn't among its routes.", "On our structures, mostly of non-metals, VASP's single points repeated 133 of r²SCAN+rVV10's barriers to 0.008 eV on average (1% of their mean size), and 159 reaction energies to 0.012 eV (1%). A finer k-mesh moved such values by under 0.01 eV on average (under 1%), and by 0.17 eV at most.", "Energies are electronic ones, extrapolated to no smearing, with no zero-point, thermal or entropy terms and no spin–orbit coupling. They hold for this slab and coverage, and the slab's size wasn't varied for this case."], "doubts": ["Some of these results are doubtful; see the notes after them."], "reacting_bonds": {"site_and_mechanism": "at an NH₂ bonded to one Si, with that group's own hydrogen, from a start that also touches an NH₂ bonded to one Si (as the search began, since a pair that it drew together doesn't meet on the path)", "bonds_to_form": ["H147–N162", "Sn160–N143"], "bonds_to_break": ["N143–H147"], "pairs_that_the_search_drew_together": ["Sn160–N134"], "bonds_free_to_break_or_stay": ["Sn160–N162"]}, "outcome": "One saddle was found on the path.", "values": [{"quantity": "barrier", "definition": "The energy of the saddle less that of the adsorbed complex. The path itself starts 0.41 eV above the latter, and no barrier between those two was calculated.", "eV": {"r²SCAN+rVV10": 1.0, "HSE06-D3(BJ)": 1.09, "rev-vdW-DF2": 1.05, "RPBE": 1.66, "ωB97M-V": 1.19}, "agreement": "The slab's 4 methods with dispersion span 0.19 eV, or 19% of r²SCAN+rVV10's value.", "zero_point_term_to_add_eV": {"r²SCAN+rVV10": -0.11}}, {"quantity": "saddle's energy from the gas", "definition": "The energy of the saddle less that of the reactants apart. It's negative where the saddle lies below the gas's level.", "eV": {"r²SCAN+rVV10": 0.09, "HSE06-D3(BJ)": 0.13, "rev-vdW-DF2": 0.26, "RPBE": 2.13, "ωB97M-V": 0.25}, "agreement": "The slab's 4 methods with dispersion agree on the sign, and span 0.17 eV. RPBE, without dispersion, has the same sign as r²SCAN+rVV10."}, {"quantity": "reverse barrier", "definition": "The energy of the saddle less that of the path's end.", "eV": {"r²SCAN+rVV10": 0.45, "HSE06-D3(BJ)": 0.42, "rev-vdW-DF2": 0.35, "RPBE": 0.25, "ωB97M-V": 0.61}, "agreement": "The slab's 4 methods with dispersion span 0.26 eV, or 58% of r²SCAN+rVV10's value.", "zero_point_term_to_add_eV": {"r²SCAN+rVV10": -0.14}}, {"quantity": "largest rise", "definition": "Each method's own largest rise from one state to a later one, between the reactants and the products, among the states that it calculated. In r²SCAN+rVV10 it's from the adsorbed complex to the saddle.", "eV": {"r²SCAN+rVV10": 1.0, "HSE06-D3(BJ)": 1.09, "rev-vdW-DF2": 1.05, "RPBE": 2.13, "ωB97M-V": 1.19}, "agreement": "The slab's 4 methods with dispersion span 0.19 eV, or 19% of r²SCAN+rVV10's value.", "zero_point_term_to_add_eV": {"r²SCAN+rVV10": -0.11}}, {"quantity": "adsorption energy", "definition": "The energy of the adsorbed complex less that of the reactants apart. It's negative where the gas binds, before it reacts. Only places near the reacting sites were searched.", "eV": {"r²SCAN+rVV10": -0.91, "HSE06-D3(BJ)": -0.96, "rev-vdW-DF2": -0.79, "RPBE": 0.46, "ωB97M-V": -0.94}, "agreement": "The slab's 4 methods with dispersion agree on the sign, and span 0.17 eV, or 19% of r²SCAN+rVV10's value. RPBE, without dispersion, has the opposite sign to r²SCAN+rVV10."}, {"quantity": "reaction energy", "definition": "The energy of the products apart less that of the reactants apart. It's negative where the step releases energy. The surface after was relaxed from this path's end, and may not be in its lowest form.", "eV": {"r²SCAN+rVV10": -0.63, "HSE06-D3(BJ)": -0.78, "rev-vdW-DF2": -0.5, "RPBE": 0.4, "ωB97M-V": -0.7}, "agreement": "The slab's 4 methods with dispersion agree on the sign, and span 0.28 eV, or 44% of r²SCAN+rVV10's value. RPBE, without dispersion, has the opposite sign to r²SCAN+rVV10."}, {"quantity": "reaction energy to the lowest product found", "definition": "The same equation's energy, to the lowest product of a separate search over sites and conformers, which a learned potential proposed and DFT relaxed. No path to that product was calculated. This case's series take this value. Its route or site, before it relaxed: at an NH₂ bonded to one Si, with that group's own hydrogen. In it N134 is bonded to H140, Si86 and Sn160; Sn160 is bonded to N134, N180, N171 and N189.", "eV": {"r²SCAN+rVV10": -0.69, "HSE06-D3(BJ)": -0.84, "rev-vdW-DF2": -0.58, "RPBE": 0.3, "ωB97M-V": -0.75}, "agreement": "The slab's 4 methods with dispersion agree on the sign, and span 0.26 eV, or 38% of r²SCAN+rVV10's value. RPBE, without dispersion, has the opposite sign to r²SCAN+rVV10."}, {"quantity": "reaction energy before anything leaves", "definition": "The energy of the path's end less that of the reactants apart.", "eV": {"r²SCAN+rVV10": -0.36, "HSE06-D3(BJ)": -0.28, "rev-vdW-DF2": -0.09, "RPBE": 1.87, "ωB97M-V": -0.37}, "agreement": "The slab's 4 methods with dispersion agree on the sign, and span 0.28 eV, or 78% of r²SCAN+rVV10's value. RPBE, without dispersion, has the opposite sign to r²SCAN+rVV10."}, {"quantity": "desorption energy of what leaves", "definition": "The energy of the products apart less that of the path's end. It includes the surface's relaxation afterwards, and no barrier to it was searched for.", "eV": {"r²SCAN+rVV10": -0.27, "HSE06-D3(BJ)": -0.5, "rev-vdW-DF2": -0.41, "RPBE": -1.48, "ωB97M-V": -0.33}, "agreement": "The slab's 4 methods with dispersion agree on the sign, and span 0.23 eV, or 85% of r²SCAN+rVV10's value. RPBE, without dispersion, has the same sign as r²SCAN+rVV10."}], "rate_constants": {"about": "log₁₀ of rates in s⁻¹ over one saddle at one site, by harmonic transition-state theory. Each takes its method's energies, and r²SCAN+rVV10's quantum vibrations of the atoms that the zero-point terms cover, with those under 50 cm⁻¹ raised to that. The spread is that of the methods with dispersion. It isn't the whole error, since tunnelling, other paths, anharmonic motion and the other atoms' entropy are left out. None is given where a barrier is too low for the theory, or from a molecule that the method binds by under 3kT. They haven't been checked against measurements, and aren't rates of growth or etching.", "tables": [{"of": "From the adsorbed complex over the saddle. The molecule can desorb instead, so this doesn't rank gases by how readily they react.", "rates": [{"celsius": 100, "log10_per_second": {"r²SCAN+rVV10": 0.7, "HSE06-D3(BJ)": -0.6, "rev-vdW-DF2": 0.0, "RPBE": null, "ωB97M-V": -1.9}, "spread_in_decades": 2.6}, {"celsius": 200, "log10_per_second": {"r²SCAN+rVV10": 3.3, "HSE06-D3(BJ)": 2.3, "rev-vdW-DF2": 2.7, "RPBE": null, "ωB97M-V": 1.3}, "spread_in_decades": 2.0}, {"celsius": 300, "log10_per_second": {"r²SCAN+rVV10": 4.9, "HSE06-D3(BJ)": 4.1, "rev-vdW-DF2": 4.5, "RPBE": null, "ωB97M-V": 3.3}, "spread_in_decades": 1.6}, {"celsius": 400, "log10_per_second": {"r²SCAN+rVV10": 6.1, "HSE06-D3(BJ)": 5.4, "rev-vdW-DF2": 5.7, "RPBE": null, "ωB97M-V": 4.7}, "spread_in_decades": 1.4}]}]}, "states": {"about": "All of these are r²SCAN+rVV10's, unless a key names another method. An atom's number is its place in the cell, and a bonded neighbour is any atom within about 1.3 times the sum of the covalent radii, which at a saddle can be a mere contact. Energies count from the surface before the step, with any arriving gas far away. An imaginary wavenumber is from DFT's curvature along a direction that the optimiser's model gave, so its size is a lower limit. Stiff vibrations are the harmonic ones above 1300 cm⁻¹, of the atoms around the reacting bonds alone. A slab's gap and edges are those of the whole thin slab at its k-points, surface states and underside included, so they aren't the material's own. Where a molecule has no bound empty level, its LUMO is a state of its box. The dipole is the whole cell's, and is positive where its positive end is on top.", "in_order": [{"state": "the surface before the step", "is": "a minimum", "lengths_Å": {"N143–H147": 1.01}, "stiff_vibrations_per_cm": [1532, 1537, 3524, 3525, 3624, 3625], "bonded_neighbours_Å": {"N134": "H140 1.01, H137 1.01, Si86 1.73", "N143": "H149 1.01, H147 1.01, Si89 1.73", "H147": "N143 1.01"}, "bader_charges_e": {"N134": -1.57, "N143": -1.57, "H147": 0.36}, "gap_eV": {"r²SCAN+rVV10": 3.73, "HSE06-D3(BJ)": 4.21}, "band_edges_from_the_vacuum_eV": {"r²SCAN+rVV10": {"highest_filled": -4.25, "lowest_empty": -0.52}, "HSE06-D3(BJ)": {"highest_filled": -4.84, "lowest_empty": -0.63}}, "dipole_e_Å": 0.76}, {"state": "the arriving gas", "is": "a molecule of SnC₈H₂₄N₄", "lengths_Å": {"Sn160–N162": 2.03}, "bonded_neighbours_Å": {"Sn160": "N180 2.03, N162 2.03, N189 2.03, N171 2.03", "N162": "C161 1.45, C163 1.45, Sn160 2.03"}, "bader_charges_e": {"Sn160": 2.14, "N162": -1.23}, "homo_lumo_gap_eV": {"r²SCAN+rVV10": 3.89, "HSE06-D3(BJ)": 4.82}}, {"state": "the adsorbed complex", "is": "a minimum off the path, the lowest that was found with the gas whole, which may lie at another site", "energy_eV": -0.91, "lengths_Å": {"Sn160–N162": 2.04, "N171–H155": 2.15, "N162–H147": 2.17}, "stiff_vibrations_per_cm": [1548, 1553, 3445, 3452, 3596, 3600], "bonded_neighbours_Å": {"H147": "N143 1.02", "H155": "N152 1.02", "Sn160": "N189 2.02, N171 2.03, N162 2.04, N180 2.05", "N162": "C161 1.45, C163 1.45, Sn160 2.04", "N171": "C172 1.45, C170 1.45, Sn160 2.03"}, "bader_charges_e": {"H147": 0.41, "H155": 0.41, "Sn160": 2.15, "N162": -1.23, "N171": -1.24, "sum over the atoms from the gas": 0.03}, "gap_eV": {"r²SCAN+rVV10": 3.02, "HSE06-D3(BJ)": 3.78}, "dipole_e_Å": 1.02}, {"state": "the path's start", "is": "a minimum", "energy_eV": -0.5, "lengths_Å": {"H147–N162": 2.09, "Sn160–N143": 2.64, "N143–H147": 1.02, "Sn160–N134": 4.62, "Sn160–N162": 2.08}}, {"state": "the saddle", "is": "a saddle", "energy_eV": 0.09, "lengths_Å": {"H147–N162": 1.25, "Sn160–N143": 2.33, "N143–H147": 1.35, "Sn160–N134": 4.5, "Sn160–N162": 2.21}, "angles_deg": {"N143–H147–N162": 144, "Sn160–N162–H147": 76, "H147–N143–Sn160": 71, "N162–Sn160–N143": 66}, "imaginary_wavenumber_per_cm": 1160, "stiff_vibrations_per_cm": [1563, 1612, 1738, 3369, 3373, 3654], "bonded_neighbours_Å": {"N134": "H137 1.00, H140 1.02, Si86 1.70", "N143": "H149 1.02, H147 1.35, Si89 1.74, Sn160 2.33", "H147": "N162 1.25, N143 1.35", "Sn160": "N180 2.07, N189 2.10, N171 2.10, N162 2.21, N143 2.33", "N162": "H147 1.25, C163 1.46, C161 1.46, Sn160 2.21"}, "bader_charges_e": {"N134": -1.65, "N143": -1.72, "H147": 0.48, "Sn160": 2.17, "N162": -1.2}, "gap_eV": {"r²SCAN+rVV10": 3.07, "HSE06-D3(BJ)": 3.94}, "dipole_e_Å": 0.57}, {"state": "the path's end", "is": "a minimum", "energy_eV": -0.36, "lengths_Å": {"H147–N162": 1.02, "Sn160–N143": 2.11, "N143–H147": 2.65, "Sn160–N134": 4.31, "Sn160–N162": 2.36}, "stiff_vibrations_per_cm": [1465, 1568, 3299, 3354, 3425, 3647], "bonded_neighbours_Å": {"N134": "H137 1.00, H140 1.02, Si86 1.69", "N143": "H149 1.02, Si89 1.73, Sn160 2.11", "H147": "N162 1.02", "Sn160": "N180 2.07, N143 2.11, N189 2.13, N171 2.13, N162 2.36", "N162": "H147 1.02, C163 1.47, C161 1.48, Sn160 2.36"}, "bader_charges_e": {"N134": -1.68, "N143": -1.74, "H147": 0.42, "Sn160": 2.19, "N162": -1.1}, "gap_eV": {"r²SCAN+rVV10": 3.08, "HSE06-D3(BJ)": 3.79}, "dipole_e_Å": 0.55}, {"state": "the surface after the step", "is": "a minimum", "lengths_Å": {"Sn160–N143": 2.02, "Sn160–N134": 4.09}, "stiff_vibrations_per_cm": [1558, 3398, 3431, 3641], "bonded_neighbours_Å": {"N134": "H137 1.01, H140 1.01, Si86 1.70", "N143": "H149 1.02, Si89 1.74, Sn160 2.02", "Sn160": "N143 2.02, N180 2.03, N189 2.04, N171 2.05"}, "bader_charges_e": {"N134": -1.64, "N143": -1.74, "Sn160": 2.17}, "gap_eV": {"r²SCAN+rVV10": 3.53, "HSE06-D3(BJ)": 4.12}, "band_edges_from_the_vacuum_eV": {"r²SCAN+rVV10": {"highest_filled": -4.29, "lowest_empty": -0.77}, "HSE06-D3(BJ)": {"highest_filled": -4.88, "lowest_empty": -0.75}}, "dipole_e_Å": 0.72}, {"state": "the leaving gas", "is": "a molecule of C₂H₇N", "lengths_Å": {"H147–N162": 1.01}, "stiff_vibrations_per_cm": [1477, 3515], "bonded_neighbours_Å": {"H147": "N162 1.01", "N162": "H147 1.01, C161 1.45, C163 1.45"}, "bader_charges_e": {"H147": 0.34, "N162": -1.03}, "homo_lumo_gap_eV": {"r²SCAN+rVV10": 5.15, "HSE06-D3(BJ)": 5.61}}]}, "structures": {"about": "Positions in Å of the reacting groups and the atoms that hold them, with the vacuum along +z. The slab is periodic in its plane, so two bonded atoms may be printed a cell apart. The minima and saddles are r²SCAN+rVV10's.", "the path's start": "Si86 1.54 9.80 13.02; Si89 3.90 11.58 13.03; N134 2.09 9.01 14.42; H137 1.80 8.08 14.65; H140 2.37 9.59 15.21; N143 4.46 12.29 14.53; H147 3.90 13.10 14.80; H149 5.43 12.60 14.43; Sn160 4.38 11.95 17.15; C161 4.34 14.90 16.46; N162 3.47 13.77 16.73; C163 2.34 14.17 17.56; H164 4.81 15.32 17.37; H165 3.77 15.70 15.98; H166 5.14 14.63 15.77; H167 1.71 13.32 17.81; H168 1.73 14.89 17.01; H169 2.64 14.65 18.51; C170 6.95 10.58 17.62; N171 6.45 11.73 16.86; C172 7.14 12.92 17.36; H173 6.46 9.66 17.31; H174 6.84 10.69 18.71; H175 8.03 10.47 17.41; H176 8.22 12.77 17.26; H177 6.87 13.80 16.77; H178 6.95 13.13 18.42; C179 2.00 10.22 17.68; N180 3.23 10.25 16.90; C181 3.91 8.97 16.93; H182 2.15 10.00 18.75; H183 1.48 11.17 17.61; H184 1.34 9.45 17.27; H185 4.32 8.69 17.92; H186 4.72 8.94 16.20; H187 3.21 8.17 16.65; C188 4.34 10.95 20.10; N189 4.27 12.09 19.22; C190 4.58 13.31 19.92; H191 4.19 10.02 19.55; H192 3.55 10.99 20.88; H193 5.30 10.87 20.63; H194 4.64 14.15 19.23; H195 5.55 13.26 20.46; H196 3.82 13.55 20.68", "the saddle": "Si86 1.53 9.80 13.02; Si89 3.91 11.58 13.09; N134 2.04 8.98 14.43; H137 1.78 8.04 14.63; H140 2.40 9.53 15.21; N143 4.45 12.32 14.57; H147 3.74 13.24 15.27; H149 5.39 12.68 14.40; Sn160 4.56 11.82 16.84; C161 4.41 14.97 16.36; N162 3.58 13.76 16.40; C163 2.27 13.98 16.99; H164 4.73 15.30 17.35; H165 3.85 15.78 15.88; H166 5.29 14.79 15.75; H167 1.66 13.08 16.90; H168 1.75 14.80 16.48; H169 2.34 14.23 18.05; C170 7.15 10.46 17.47; N171 6.64 11.62 16.73; C172 7.26 12.82 17.30; H173 6.63 9.55 17.17; H174 7.06 10.56 18.56; H175 8.22 10.34 17.24; H176 8.35 12.72 17.25; H177 6.98 13.71 16.74; H178 7.00 12.98 18.36; C179 2.25 10.07 17.71; N180 3.40 10.11 16.81; C181 4.06 8.82 16.77; H182 2.50 9.71 18.72; H183 1.80 11.06 17.82; H184 1.49 9.40 17.29; H185 4.50 8.52 17.74; H186 4.84 8.79 16.01; H187 3.33 8.04 16.51; C188 4.59 11.04 19.79; N189 4.32 12.15 18.90; C190 4.44 13.40 19.60; H191 4.60 10.09 19.26; H192 3.82 10.97 20.58; H193 5.56 11.14 20.31; H194 4.29 14.24 18.93; H195 5.42 13.53 20.08; H196 3.68 13.47 20.40", "the path's end": "Si86 1.53 9.80 13.03; Si89 3.92 11.59 13.11; N134 1.91 8.98 14.47; H137 1.79 7.99 14.57; H140 2.39 9.46 15.23; N143 4.46 12.36 14.56; H147 2.24 13.38 15.57; H149 5.45 12.56 14.44; Sn160 4.34 11.82 16.60; C161 3.57 14.72 16.39; N162 2.70 13.52 16.47; C163 1.62 13.62 17.46; H164 4.43 14.63 17.05; H165 3.01 15.62 16.68; H166 3.93 14.84 15.38; H167 0.83 12.92 17.18; H168 1.19 14.63 17.46; H169 1.98 13.37 18.46; C170 7.11 10.52 17.32; N171 6.46 11.62 16.63; C172 7.02 12.87 17.13; H173 6.60 9.58 17.13; H174 7.18 10.65 18.41; H175 8.15 10.41 16.95; H176 8.12 12.84 17.07; H177 6.68 13.72 16.52; H178 6.76 13.08 18.18; C179 2.24 9.96 17.72; N180 3.34 10.02 16.77; C181 4.06 8.77 16.74; H182 2.56 9.71 18.74; H183 1.71 10.91 17.77; H184 1.52 9.19 17.39; H185 4.53 8.51 17.71; H186 4.84 8.76 15.97; H187 3.37 7.95 16.50; C188 4.74 11.26 19.49; N189 4.18 12.31 18.67; C190 4.26 13.55 19.41; H191 4.78 10.31 18.96; H192 4.13 11.10 20.39; H193 5.76 11.49 19.85; H194 3.79 14.38 18.90; H195 5.30 13.85 19.65; H196 3.74 13.44 20.38"}, "notes_on_the_results": {"doubts": ["The path's start lies 0.41 eV above the adsorbed complex. No path up to it was converged, so a higher saddle may lie there. Or a much easier way may start from that complex.", "The products apart lie below the path's end, so the surface or the molecule has rearranged, and the desorption energy is no plain binding energy."]}, "run_times": ["search for the step's paths with the learned potential PET-MAD and D3(BJ) (196 atoms): 8,142 s on 16 vCPUs (AMD EPYC).", "first guesses at the step's saddles with the learned potential PET-MAD and D3(BJ) (196 atoms): 1,361 s on 16 vCPUs (AMD EPYC).", "searches for saddles and their ends with a learned potential, and not DFT, 3 runs (196 atoms): 46 to 328 s each on one shared H100.", "turning groups about their bonds, with no energies: 6 s on 4 vCPUs (AMD EPYC).", "relaxations with a learned potential, and not DFT, 2 runs (186 to 196 atoms): 48 to 53 s each on one shared H100.", "checks of the proposed structures with the learned potential PET-MAD and D3(BJ), 2 runs (196 atoms): 106 to 323 s each on 8 vCPUs (Intel Xeon).", "r²SCAN+rVV10 relaxation in our DFT code, with the learned potential PET-MAD choosing the steps, 11 runs (159 to 196 atoms): 35 to 263 s each on 16 vCPUs (AMD EPYC, Intel Xeon).", "r²SCAN+rVV10 single point in our DFT code, with a search for lower electronic states, 14 runs (159 to 196 atoms): 53 to 131 s each on 16 vCPUs (AMD EPYC, Intel Xeon).", "r²SCAN+rVV10 relaxation of a molecule in our DFT code, with the learned potential PET-MAD choosing the steps (37 atoms): 61 s on 16 vCPUs (Intel Xeon).", "r²SCAN+rVV10 single point of a molecule in our DFT code, with a search for lower electronic states (37 atoms): 39 s on 16 vCPUs (AMD EPYC).", "r²SCAN+rVV10 search for saddles and their ends in our DFT code, with the learned potential PET-MAD choosing the steps (196 atoms): 2,349 s on 16 vCPUs (Intel Xeon).", "search for the lowest product with the learned potential PET-MAD and D3(BJ) (196 atoms): 956 s on 16 vCPUs (Intel Xeon).", "r²SCAN+rVV10 relaxation of a molecule in our DFT code, with the learned potential PET-MAD choosing the steps, 2 runs (10 atoms): 29 to 30 s each on 8 vCPUs (AMD EPYC).", "r²SCAN+rVV10 single point of a molecule in our DFT code, with a search for lower electronic states, 2 runs (10 atoms): 29 to 32 s each on 8 vCPUs (AMD EPYC).", "rev-vdW-DF2 single point in our DFT code, with a search for lower electronic states, 2 runs (159 to 186 atoms): 37 to 62 s each on 16 vCPUs (AMD EPYC).", "RPBE single point in our DFT code, with a search for lower electronic states, 2 runs (159 to 186 atoms): 23 to 45 s each on 16 vCPUs (AMD EPYC).", "HSE06-D3(BJ) single point in our DFT code, with a search for lower electronic states, 2 runs (159 to 186 atoms): 14 to 19 s each on one H200.", "ωB97M-V single point in our DFT code, with a search for lower electronic states, 2 runs (159 to 186 atoms): 23 to 27 s each on one H200.", "rev-vdW-DF2 single point of a molecule in our DFT code, with a search for lower electronic states (37 atoms): 21 s on 16 vCPUs (AMD EPYC).", "RPBE single point of a molecule in our DFT code, with a search for lower electronic states (37 atoms): 19 s on 16 vCPUs (AMD EPYC).", "HSE06-D3(BJ) single point of a molecule in our DFT code, with a search for lower electronic states (37 atoms): 11 s on one H200.", "ωB97M-V single point of a molecule in our DFT code, with a search for lower electronic states (37 atoms): 24 s on one H100.", "rev-vdW-DF2 single point of a molecule in our DFT code, with a search for lower electronic states (10 atoms): 20 s on 8 vCPUs (AMD EPYC).", "RPBE single point of a molecule in our DFT code, with a search for lower electronic states (10 atoms): 12 s on 8 vCPUs (AMD EPYC).", "HSE06-D3(BJ) single point of a molecule in our DFT code, with a search for lower electronic states (10 atoms): 26 s on 8 vCPUs (AMD EPYC).", "ωB97M-V single point of a molecule in our DFT code, with a search for lower electronic states (10 atoms): 62 s on 8 vCPUs (AMD EPYC).", "rev-vdW-DF2 single points on 4 structures in our DFT code, with a search for lower electronic states (196 atoms): 222 s on 16 vCPUs (AMD EPYC).", "RPBE single points on 4 structures in our DFT code, with a search for lower electronic states (196 atoms): 185 s on 16 vCPUs (AMD EPYC).", "HSE06-D3(BJ) single points on 4 structures in our DFT code, with a search for lower electronic states (196 atoms): 67 s on one H200.", "ωB97M-V single points on 4 structures in our DFT code, with a search for lower electronic states (196 atoms): 102 s on one H200.", "r²SCAN+rVV10 force constants by finite differences in our DFT code, 6 runs (37 to 196 atoms): 336 to 1,412 s each on 16 vCPUs (AMD EPYC, Intel Xeon).", "r²SCAN+rVV10 force constants by finite differences in our DFT code (10 atoms): 92 s on 8 vCPUs (AMD EPYC)."]}